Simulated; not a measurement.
{"formula": "SiAs2", "space_group": "Pbam", "property": "point defect", "of": {"defect": "Te on As's site", "site": ["As", "4h", 0.0983, 0.6141, 0.5]}, "method": {"name": "r²SCAN+rVV10 supercell at one k-point, searched from several starting structures in PBEsol, corrected for its size, and set against HSE06's band edges", "program": "VASP 6.6.1, with our DFT code for the band edges and the permittivity, and pydefect 0.10.1 for the correction", "known_error": "Twenty donors' levels were 0.15 eV from measured ones on average, but the seven deeper than 0.1 eV were 0.4 off and the worst 1.4; formation energies were 0.5 eV off for Schottky and Frenkel pairs, nearly all in halides, and a like calculation of neutral oxygen vacancies was 0.8 eV off."}, "notes": ["The remaining notes are on the crystal's structure and ground state.", "The gap in r²SCAN+rVV10 is typically 20 to 30% too narrow, by our tests."], "caution": "Some of these results are doubtful; see the notes after them.", "structure": {"cell": {"a": 10.171, "b": 15.047, "c": 3.65}, "sites": [["Si", "4g", 0.0918, 0.1462, 0], ["Si", "4h", 0.1897, 0.7641, 0.5], ["As", "4g", 0.1671, 0.2942, 0], ["As", "4g", 0.2277, 0.5449, 0], ["As", "4h", 0.0472, 0.8896, 0.5], ["As", "4h", 0.0983, 0.6141, 0.5]], "relaxed_in": "r²SCAN+rVV10", "starting_structure": "a calculated one from the Materials Project"}, "values": {"host_band_gap_eV": 1.5, "stable_charges": [1, 0], "further_charges_may_be_stable": true, "transition_levels": [{"charges": "+1/0", "above_valence_band_eV": 1.02, "below_conduction_band_eV": 0.48}], "formation_energy_with_fermi_level_at_valence_band_top_eV": {"+1": -0.07, "0": 0.95, "-1": 2.71}, "formation_energy_with_fermi_level_in_mid_gap_eV": 0.68, "growth_for_these_energies": {"favours_the_defect": "most", "chemical_potentials_from_elements_at_0_K_eV": {"Te": -0.01, "As": -0.04}, "in_equilibrium_with": ["solid SiTe₂ (structure by analogy)"]}, "unpaired_electrons": {"+1": 0, "0": 1}, "capture_of_a_carrier": {"charge_before": 0, "captures": "hole", "zero_phonon_line_eV": 1.02, "relaxation_energy_eV": 0.3, "mean_phonon_energy_meV": 21, "huang_rhys_factor": 14.1, "classical_barrier_to_nonradiative_capture_eV": 0.44, "emission_peak_if_radiative_eV": 0.72, "emission_width_at_300_K_eV": 0.3}}, "ground_state": {"method": "r²SCAN+rVV10", "program": "our DFT code", "energy_above_hull_meV_per_atom": 0, "magnetic_order": "none"}, "notes_on_the_results": {"notes": ["Charges from +1 to −1 were calculated, in a supercell of 72 atoms whose images lie 10.2 Å apart. There, at one mean-value k-point, away from Γ, VASP relaxed eleven defect structures with PBEsol, and then, with r²SCAN+rVV10, the best at each charge that the defect held. A relaxation stops, often at its first step in the second functional, once it is predicted to gain under 4 meV more in the first or 8 meV in the second, and that gain is counted. One that runs out of steps may have up to 50 meV left. The size correction (after Kumagai and Oba) uses a static permittivity of 9.1 to 12.5 by axis. Of three sites it is on the one that is lowest at a charge of +1, by 0.14 and 0.20 eV in PBEsol. Its other charges were started only there, and on another site its levels may differ. Of the four sites that As has, only three were calculated.", "Aligned by the mean electrostatic potential, HSE06's valence-band top lies 0.16 eV below r²SCAN+rVV10's, and its conduction-band bottom 0.19 eV above r²SCAN+rVV10's, whose gap is 1.15 eV with the supercell's settings. Unless it is said below, a deep level stays put while those edges move, so its depth changes by that edge's shift.", "No negative state was found to be stable in the gap (though the crossing (0/−1) lies only 0.26 eV inside the conduction band).", "At a charge of +1, it has 2 As at 2.66 Å and 1 Si at 2.68 Å, where As had 1 Si at 2.44 Å and 2 As at 2.48 Å. At a charge of 0, with one unpaired electron and 65% of the atoms' spin on one As and one Te, it has 1 Si at 2.57 Å and 2 As at 2.66 to 2.95 Å, where As had 1 Si at 2.44 Å and 2 As at 2.48 Å.", "At a charge of 0 the defect can capture a hole from the valence-band top, which frees 1.02 eV. The atoms then move, by 3.6 amu^½ Å in mass-weighted distance, and give 0.30 eV to phonons, so the emission peaks at 0.72 eV. By the forces that set off that motion, the phonons' mean energy is 21 meV, and so the Huang–Rhys factor is 14. That makes the band 0.19 eV wide at half its height in the cold, and 0.30 eV at 300 K. The two states' parabolas cross 0.44 eV up, which is the classical barrier to capture without light. Any error in HSE06's gap passes into these energies. Stiff modes rule the phonons' mean energy, so the Huang–Rhys factor is a lower bound. In our tests in GaN, this method's emission peaks were 0.15 to 0.9 eV too low.", "At a charge of −1 the extra electrons spread widely from each of the search's usual starting structures that settled in PBEsol, whose conduction band lies too low. So four distorted starting structures were relaxed again at a k-point where that band lies 0.25 eV higher. The lowest structure that kept those electrons localised gave no such state back at the usual k-point, with its atoms held. A DX centre isn't ruled out.", "With the Fermi level less than 0.07 eV above the valence-band top its energy is below zero, so it would form until it had pushed the Fermi level back.", "At a charge of −1, where it isn't stable, the last carriers may be the band's own, which only so small a cell holds near the defect. Only the nearest neighbours are listed, so longer bonds may be left out."]}, "run_times": {"this_property": ["Our DFT code, r²SCAN single point (24 atoms, 20 k-points): 8 s on 16 vCPUs (AMD EPYC).", "Our DFT code, r²SCAN single point (24 atoms, 72 k-points): 31 s on 4 vCPUs (Intel Xeon 6975P-C).", "Our DFT code, r²SCAN single point with band energies, 4 runs (24 atoms): from 23 s (20 k-points, bands at 15 k-points) to 31 s (20 k-points, bands at 7 k-points) on 4 vCPUs, summing to 1.9 min.", "Our DFT code, HSE06 single point with band energies (24 atoms, 32 k-points, bands at 2 k-points): 4.0 min on 32 vCPUs (AMD EPYC).", "Our DFT code, r²SCAN DFPT Γ-point phonons, permittivity and Born charges with their ground state (24 atoms, 40 k-points, further k-points of its own for the field's response): 4.3 min on 16 vCPUs (AMD EPYC).", "pydefect, finite-size charge corrections, 13 runs: 2 to 3 s each on 4 vCPUs (AMD EPYC), summing to 32 s.", "Its runs, timed or not, include those on the perfect crystal, and any on an element, but not those behind its hull of competing phases."]}}